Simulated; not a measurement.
{"formula": "Rb2KRhF6", "space_group": "Fm-3m", "property": "Seebeck coefficient against doping and temperature", "of": {"carriers": "holes"}, "method": {"name": "Boltzmann equation at a constant relaxation time, on r²SCAN's bands with spin–orbit coupling", "program": "The DFT code and BoltzTraP2 26.3.1", "known_error": "In our only tests with gaps over 1 eV in r²SCAN, on three oxides and TiCoSb, whose gaps reach 2.2 eV, it fell short of all 14 measured coefficients, typically by a third."}, "notes": ["BoltzTraP2 interpolated the bands from 29 k-points that symmetry leaves distinct, and misses further points near the edges by about 1 meV.", "Each mass is that of one parabolic band with as many holes and the same conductivity or Seebeck coefficient.", "While one sign of carrier conducts, the coefficient depends on how the relaxation time changes with energy, and not on its length. The second set of values has scattering in proportion to the density of states, which in doped crystals missed measurements by more, nearly always falling short, and sometimes had the wrong sign.", "Doping only moves the Fermi level in the static crystal's bands, which is crude at 10²¹ per cm³. Phonon drag and polarons are left out, and whether the crystal can be so doped or so heated isn't calculated.", "The remaining notes are on the crystal's structure and ground state.", "In our tests on compounds of Rh, Ir, Pd, Pt or Au with oxygen or a halogen, the gap in r²SCAN was typically 30 to 50% narrower than HSE06's, which may itself be too wide."], "caution": "Some of these results are doubtful; see the notes after them.", "structure": {"cell": {"a": 8.902}, "sites": [["Rb", "8c", 0.25, 0.25, 0.25], ["K", "4a", 0, 0, 0], ["Rh", "4b", 0.5, 0.5, 0.5], ["F", "24e", 0.2776, 0, 0]], "relaxed_in": "r²SCAN", "starting_structure": "a measured one from the Crystallography Open Database"}, "values": {"net_doping_per_cm3": [1e+18, 1e+19, 1e+20, 1e+21], "seebeck_coefficient_microvolt_per_K": {"300 K": [820, 622, 423, 219], "600 K": [834, 636, 437, 235], "900 K": [862, 664, 465, 266]}, "seebeck_coefficient_with_scattering_by_density_of_states_microvolt_per_K": {"300 K": [855, 657, 458, 256], "600 K": [853, 655, 456, 253], "900 K": [864, 665, 466, 265]}, "conductivity_over_relaxation_time_1e18_per_ohm_m_s": {"300 K": [0.0004, 0.004, 0.04, 0.38], "600 K": [0.00024, 0.0024, 0.024, 0.23], "900 K": [0.00018, 0.0018, 0.018, 0.17]}, "fermi_level_below_the_valence_band_top_eV": {"300 K": [-0.22, -0.16, -0.1, -0.04], "600 K": [-0.46, -0.34, -0.22, -0.1], "900 K": [-0.71, -0.53, -0.35, -0.16]}, "conductivity_mass_in_electron_masses": {"300 K": [70, 70, 71, 75], "600 K": [120, 120, 120, 120], "900 K": [150, 150, 150, 160]}, "seebeck_mass_in_electron_masses": {"300 K": [13, 13, 12, 11], "600 K": [7.0, 7.0, 6.9, 6.4], "900 K": [5.8, 5.8, 5.8, 5.5]}, "highest_power_factor_over_relaxation_time_1e10_W_per_m_K2_s": {"300 K": 1.8, "600 K": 1.3, "900 K": 1.2}, "doping_at_that_power_factor_per_cm3": {"300 K": 1e+21, "600 K": 1e+21, "900 K": 1e+21}, "seebeck_coefficient_at_that_power_factor_microvolt_per_K": {"300 K": 219, "600 K": 235, "900 K": 266}, "gap_of_these_bands_eV": 2.71}, "ground_state": {"method": "r²SCAN", "program": "dft", "energy_above_hull_meV_per_atom": 0, "magnetic_order": "none"}, "notes_on_the_results": {"notes": ["The holes are so heavy that they may hop rather than move in bands, which the calculation assumes.", "The bands have a gap of 2.71 eV, against a gap of 2.82 eV without spin–orbit coupling.", "Within 0.3 eV of their top, the valence bands have maxima at X (one valley), at X (3 valleys, 0.20 eV lower) and at L (one valley, 0.27 eV lower). Valleys with a barrier of under 15 meV between them count as one.", "The highest power factor is sought among the dopings of 10¹⁷ to 10²¹ per cm³ that give the coefficient the carriers' own sign, and leave the Fermi level within 0.5 eV of the gap. At 300, 600 and 900 K it is still rising at one of those limits."]}, "run_times": {"this_property": ["r²SCAN+SOC single point with band energies, 2 runs (10 atoms, 4×4×4 k-mesh): 7 s (bands at 16 k-points) and 9 s (bands at 33 k-points) on 16 vCPUs (AMD EPYC).", "BoltzTraP2, band interpolation and Boltzmann transport (10 atoms, 5 bands, 29 irreducible k-points): 4 s on 4 vCPUs (Intel Xeon).", "BoltzTraP2, band interpolation and search for valleys (10 atoms, 5 bands, 29 irreducible k-points): 2 s on 4 vCPUs (Intel Xeon).", "Together these used 4.7 vCPU-minutes."]}}